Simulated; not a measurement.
{"formula": "Ag2Au8Al", "space_group": "C2/m", "property": "Mössbauer parameters", "of": {"nucleus": "197Au"}, "method": {"name": "r²SCAN", "program": "dft", "known_error": "Those of linear gold(I) were 11 to 38% too small, and those of square-planar gold(III) up to 1.9 mm/s off, most of all where the measured one is near zero."}, "notes": ["Spin–orbit coupling is left out, which can move the gradients at and beside Au. In our tests it moved some heavy elements' by next to nothing, and Bi's in Bi₂Se₃ by over half.", "Where the asymmetry is near 1, the signs and Vzz's axis say little."], "caution": "Some of these results are doubtful; see the notes after them.", "structure": {"cell": {"a": 14.744, "b": 4.138, "c": 6.441, "beta": 105.59}, "sites": [["Ag", "4i", 0.2768, 0, 0.3683], ["Au", "4i", 0.0893, 0, 0.4331], ["Au", "4i", 0.1782, 0, 0.9082], ["Au", "4i", 0.3642, 0, 0.826], ["Au", "4i", 0.4558, 0, 0.2698], ["Al", "2a", 0, 0, 0]], "relaxed_in": "r²SCAN", "starting_structure": "a calculated one from the Alexandria database"}, "values": {"sites": {"Au1": {"isomer_shift_mm_per_s": null, "quadrupole_splitting_mm_per_s": -0.64, "Vzz_1e21_V_per_m2": -5.37, "asymmetry": 0.88, "Vzz_axis": "along b"}, "Au2": {"isomer_shift_mm_per_s": null, "quadrupole_splitting_mm_per_s": -0.53, "Vzz_1e21_V_per_m2": -4.89, "asymmetry": 0.34, "Vzz_axis": "along b"}, "Au3": {"isomer_shift_mm_per_s": null, "quadrupole_splitting_mm_per_s": -0.91, "Vzz_1e21_V_per_m2": -8.2, "asymmetry": 0.53, "Vzz_axis": "at 44° to its shortest bond (to Au)"}, "Au4": {"isomer_shift_mm_per_s": null, "quadrupole_splitting_mm_per_s": -0.8, "Vzz_1e21_V_per_m2": -7.46, "asymmetry": 0.3, "Vzz_axis": "at 38° to its shortest bond (to Au)"}}}, "ground_state": {"method": "r²SCAN", "program": "dft", "energy_above_hull_meV_per_atom": 22, "magnetic_order": "none"}, "notes_on_the_results": {"notes": ["The parameters are for atoms at rest. Velocities are for the γ ray of 77.3 keV. The splitting has the sign of eQVzz, for the ground level's tabulated quadrupole moment Q of +547 mb (Stone, IAEA, INDC(NDS)-0833, 2021). A site's number counts its element's sites in the structure's order.", "At Au1 the isomer shift comes out as +0.32 mm/s.", "At Au1, a coarser mesh of k-points changes the quadrupole splitting by 0.04 mm/s.", "At Au2 the isomer shift comes out as +0.10 mm/s.", "At Au2, a coarser mesh of k-points changes the quadrupole splitting by 0.06 mm/s.", "At Au3 the isomer shift comes out as +0.38 mm/s.", "At Au3, a coarser mesh of k-points changes the quadrupole splitting by 0.05 mm/s.", "At Au4 the isomer shift comes out as +0.11 mm/s.", "By Löwdin's projections in the DFT code, Au1's d orbitals hold 9.76 electrons, and dxy + dx²−y² − (dxz + dyz)/2 − dz² is −0.01, with z along the axis of Vzz; Au3's d orbitals hold 9.74 electrons, and dxy + dx²−y² − (dxz + dyz)/2 − dz² is −0.01, with z along the axis of Vzz; Au4's d orbitals hold 9.73 electrons, and dxy + dx²−y² − (dxz + dyz)/2 − dz² is −0.02, with z along the axis of Vzz. These counts move charge from anions to cations, so they compare only between sites with like neighbours, and to about 0.03 electron. A positive imbalance makes Vzz more positive, but uneven p orbitals, which aren't counted, often outweigh it.", "The isomer shift is against a source in Pt, from the density at the nucleus by a straight line that is fitted to the measured shifts of 12 sites. It misses those by nearly a fifth of their range, so the shift isn't given as a value."]}, "run_times": {"this_property": ["r²SCAN single point with electric field gradients (11 atoms, 1,080 k-points): 31 s on 16 vCPUs (Intel Xeon).", "r²SCAN single point with electric field gradients on a coarser k-mesh as a check (11 atoms, 450 k-points): 1.7 min on 4 vCPUs (Intel Xeon).", "r²SCAN single point (11 atoms, 450 k-points): 19 s on 16 vCPUs (AMD EPYC).", "Together these used 20 vCPU-minutes."]}}